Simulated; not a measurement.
{"formula": "CaPd4Ga2", "space_group": "P4_2/mnm", "property": "relaxed structure and formation energy", "method": {"name": "r²SCAN", "program": "dft", "known_error": "On alloys and other crystals with few anions or none in our tests, it missed measured formation enthalpies by 0.05 eV per atom and volumes by 1.5% on average. Its competing phases and elements may have used any of our builds. Put on one zero, their energies agreed within 0.13 meV per atom in nine of ten, but about one magnetic run in fifty ended in another state."}, "notes": ["A learned potential took the relaxation's first steps, and DFT finished it. No distortion of lower symmetry was looked for, except any that an order of spins or orbitals brings, so the crystal may be unstable against one.", "The hull is built from a list of measured and predicted phases of these elements, in the same method. Most of those were relaxed by a learned potential and then loosely by DFT, which in a few left the potential's cell as it was.", "In our tests the cohesive energies of 22 transition metals missed by 0.4 eV per atom on average, and a compound carries its elements' errors in proportion.", "The states at the Fermi level are averaged over about 0.1 eV.", "The formation energy is relative to fcc Ca, fcc Pd (ferromagnetic in r²SCAN, unlike the real metal; the moments lower that metal by about 10 meV per Pd atom) and α-Ga.", "Our list of phases has no other structure of this formula, so none was compared."], "values": {"formation_energy_eV_per_atom": -0.717, "energy_above_hull_meV_per_atom": 40, "cohesive_energy_eV_per_atom": 4.17, "band_gap_eV": 0.0, "states_at_fermi_level_per_eV_per_atom": 0.37, "unenhanced_sommerfeld_coefficient_mJ_per_K2_per_mol_of_atoms": 0.87, "density_g_per_cm3": 8.36, "volume_Å3_per_atom": 17.17, "magnetic_order": "none", "dimensions_of_bonding": 3, "is_polar": false, "nearest_neighbours_Å": {"Pd–Ga": 2.53, "Ca–Ga": 3.04}, "neighbours": {"Ca": "6 Ga (2 at 3.04 and 4 at 3.18 Å) and 12 Pd (8 at 3.32 and 4 at 3.55 Å)", "Pd": "3 Ga at 2.53 Å, 6 Pd (1 at 2.81, 4 at 2.84 and 1 at 2.90 Å) and 3 Ca (2 at 3.32 and 1 at 3.55 Å)", "Ga": "6 Pd at 2.53 Å and 3 Ca (1 at 3.04 and 2 at 3.18 Å)"}, "shortest_distances_of_other_pairs_Å": {"Ca–Ca": 3.92, "Ga–Ga": 3.92}, "lowest_mixture_of_other_formulas": [{"formula": "CaPd3Ga2", "space_group": "Imma", "share_of_atoms": 0.514, "formation_energy_eV_per_atom": -0.818, "structure_is_from": "our own calculations"}, {"formula": "Ca2Pd9Ga3", "space_group": "C2/c", "share_of_atoms": 0.4, "formation_energy_eV_per_atom": -0.705, "structure_is_by_analogy": true}, {"formula": "Pd2Ga", "space_group": "Pnma", "share_of_atoms": 0.086, "formation_energy_eV_per_atom": -0.645, "structure_is_from": "the Materials Project"}], "energy_above_that_mixture_meV_per_atom": 40}, "structure": {"cell": {"a": 7.827, "c": 3.923}, "sites": [["Ca", "2a", 0, 0, 0], ["Pd", "8i", 0.1672, 0.579, 0], ["Ga", "4f", 0.2742, 0.2742, 0]], "relaxed_in": "r²SCAN", "before_relaxation": {"source": "a calculated one from the Alexandria database", "space_group": "P4_2/mnm", "cell": {"a": 7.859, "c": 3.997}, "sites": [["Ca", "2a", 0, 0, 0], ["Pd", "8i", 0.1659, 0.5809, 0], ["Ga", "4f", 0.2748, 0.2748, 0]]}}, "notes_on_the_results": {"notes": ["No lower state came from starting with parallel spins."]}, "run_times": {"relaxation_and_ground_state": ["The learned potential PET-MAD, first guess at the structure, which DFT may not use (14 atoms): 11 s on 4 vCPUs (AMD EPYC).", "r²SCAN single point, 5 runs (14 atoms): from 15 s (160 k-points, light settings) to 27 s (160 k-points, spin-polarised, light settings) on 4 vCPUs (AMD EPYC), summing to 96 s.", "r²SCAN relaxation (14 atoms, 160 k-points, 6 steps): 14 s on 16 vCPUs (AMD EPYC).", "r²SCAN single point with band energies (14 atoms, 180 k-points, bands at 118 k-points): 11 s on 16 vCPUs (AMD EPYC).", "Together these used 14 vCPU-minutes."]}}